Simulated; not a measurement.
{"formula": "La3TaPd12", "space_group": "P4/mmm", "property": "plasma frequency and Fermi velocity", "method": {"name": "r²SCAN", "program": "The DFT code and BoltzTraP2 26.3.1", "known_error": "In our tests on 28 metals, its plasma frequencies missed the measured ones by 13% in the median and were mostly too high, most of all in the magnets Fe and FeSn, at 1.7 and 2.6 times the measured."}, "notes": ["BoltzTraP2 interpolated the bands from 84 irreducible k-points. The sums over the Fermi surface are at 300 K, without spin–orbit coupling. The plasma frequency is Drude's, unscreened. All electrons are taken to have one mean free path λ, which isn't calculated. Correlations that make electrons heavier are left out."], "structure": {"cell": {"a": 4.131, "c": 16.558}, "sites": [["La", "1a", 0, 0, 0], ["La", "2g", 0, 0, 0.2544], ["Ta", "1b", 0, 0, 0.5], ["Pd", "1c", 0.5, 0.5, 0], ["Pd", "1d", 0.5, 0.5, 0.5], ["Pd", "2h", 0.5, 0.5, 0.2621], ["Pd", "4i", 0, 0.5, 0.1299], ["Pd", "4i", 0, 0.5, 0.3917]], "relaxed_in": "r²SCAN", "starting_structure": "a calculated one from the Alexandria database"}, "values": {"plasma_frequency_eV": 3.08, "rms_fermi_velocity_1e5_m_per_s": 6.53, "resistivity_times_mean_free_path_1e-16_ohm_m2": 35.2, "lowest_plasma_frequency_eV": 2.63, "highest_plasma_frequency_eV": 3.28, "resistivity_times_mean_free_path_along_best_axis_1e-16_ohm_m2": 29.8, "resistivity_times_mean_free_path_along_worst_axis_1e-16_ohm_m2": 55.7}, "ground_state": {"method": "r²SCAN", "program": "dft", "energy_above_hull_meV_per_atom": 15, "magnetic_order": "none"}, "notes_on_the_results": {"notes": ["The plasma frequency is 3.28 eV in the ab plane and 2.63 along c, with a root mean square of 3.08. On their own k-mesh, these sums have 0.15 states per eV and atom at the Fermi level.", "The resistivity times λ is 29.8 × 10⁻¹⁶ Ω m² in the ab plane and 55.7 along c, with a harmonic mean of 35.2."]}, "run_times": {"this_property": ["r²SCAN single point with band energies, 3 runs (16 atoms, 196 k-points): from 11 s (bands at 40 k-points) to 30 s (bands at 320 k-points) on 16 vCPUs (AMD EPYC), summing to 52 s.", "BoltzTraP2, band interpolation and Boltzmann transport, 2 runs (16 atoms, 5 bands): 5 s (84 irreducible k-points) and 6 s (40 irreducible k-points) on 4 vCPUs (AMD EPYC).", "Together these used 15 vCPU-minutes."]}}